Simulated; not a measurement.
{"formula": "LaTaO4", "space_group": "Pbca", "property": "pair of antisites", "of": {"defect": "La and Ta on each other's sites", "charge": 0}, "method": {"name": "r²SCAN supercell, relaxed in a fixed cell", "program": "dft", "known_error": "It wasn't checked against measurement; in our tests larger cells changed it by up to 0.52 eV, and may change it by more where the two atoms aren't neighbours or leave their sites."}, "notes": ["Only the neutral defect was calculated, though in a crystal with a gap a charged one may cost less.", "The values leave out spin–orbit coupling.", "The remaining notes are on the crystal's structure and ground state.", "A real form can lie above another if it is made at high pressure or temperature. DFT can also misrank two forms, as r²SCAN puts rutile above anatase, and hcp Co above bcc.", "In a wide-gap oxide of Ti, V, Nb, Ta, Mo or W, the gap in r²SCAN is typically 0 to 15% below the measured edge of absorption, by our tests."], "structure": {"cell": {"a": 7.523, "b": 7.962, "c": 11.1}, "sites": [["La", "8c", 0.247, 0.1275, 0.0262], ["Ta", "8c", 0.0003, 0.6156, 0.7503], ["O", "8c", 0.0021, 0.1265, 0.2472], ["O", "8c", 0.07, 0.122, 0.5801], ["O", "8c", 0.0685, 0.6266, 0.5793], ["O", "8c", 0.2499, 0.126, 0.8067]], "relaxed_in": "r²SCAN", "starting_structure": "a calculated one from the Materials Project"}, "values": {"energy_to_exchange_two_nearby_atoms_eV": null}, "ground_state": {"method": "r²SCAN", "program": "dft", "energy_above_hull_meV_per_atom": 19, "magnetic_order": "none"}, "notes_on_the_results": {"notes": ["Its energy isn't settled. The crystal itself has a lower form, into which the defect lets it relax. With both atoms back on their own sites, the supercell of 96 atoms relaxes to 6 meV per atom under the crystal, or 0.55 eV in all. There O has moved furthest, by 0.36 Å, and to within 0.1 Å the space group is Pnma. In a supercell of 96 atoms that repeats every 11.0 Å, the calculation gave 4.16 eV for the exchange of La–Ta (3.61 Å). The swap is set against the supercell relaxed without it, which lies 0.55 eV under the undistorted crystal. A lone swap's energy in this crystal may be very different, so nothing here counts as a value. A learned potential (PET-OMat) finds the crystal itself ready to distort, as DFT does, so DFT started from the undistorted crystal. Other minima weren't looked for, and one may be lower.", "The remaining notes are on the crystal's structure and ground state.", "The crystal's structure is within 0.1 Å of space group Pbcm.", "The crystal lies 19 meV per atom above another structure of this formula, a measured one (COD 1528966) in space group P2_1/c."]}, "run_times": {"this_property": ["The learned potential PET-OMat, relaxations of a supercell with an antisite pair (96 atoms, 6 defect positions): 61 s on 16 vCPUs (AMD EPYC).", "r²SCAN relaxation in a fixed cell, 7 runs (96 atoms, 4 k-points): from 40 s (8 steps) to 81 s (12 steps) on 16 vCPUs (AMD EPYC), summing to 6.9 min.", "r²SCAN single point, 18 runs: from 18 s (48 atoms, 32 k-points) to 74 s (96 atoms, 16 k-points) on 16 vCPUs (AMD EPYC), summing to 12 min.", "r²SCAN single point (48 atoms, 8 k-points): 15 s on 4 vCPUs (AMD EPYC).", "Together these used 5.4 vCPU-hours.", "Its runs, timed or not, include those on the perfect crystal."]}}